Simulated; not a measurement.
{"formula": "ScMg2Pd5", "space_group": "I4/mmm", "property": "electric field gradients and quadrupole couplings", "method": {"name": "r²SCAN", "program": "our DFT code", "known_error": "In our tests on 74 crystals, 83 quadrupole couplings of various elements lay typically 10% from the measured ones, and within 25% four times in five, though small ones can be far off."}, "notes": ["The gradients are for atoms at rest. Vzz is the tensor's principal value of largest size. A coupling is the size of eQVzz/h, for the isotope's tabulated quadrupole moment Q (Stone, IAEA, INDC(NDS)-0833, 2021). A site's number counts its element's sites in the structure's order."], "caution": "Some of these results are doubtful; see the notes after them.", "values": {"sites": {"Sc": {"Vzz_1e21_V_per_m2": -0.91, "asymmetry": 0.0, "Vzz_axis": "along c", "isotope": "45Sc", "quadrupole_coupling_size_MHz": 4.86, "highest_NQR_line_MHz": 1.04}, "Mg": {"Vzz_1e21_V_per_m2": -0.48, "asymmetry": 0.0, "isotope": "25Mg", "quadrupole_coupling_size_MHz": 2.31, "highest_NQR_line_MHz": 0.692}, "Pd1": {"Vzz_1e21_V_per_m2": -8.98, "asymmetry": 0.0, "isotope": "105Pd", "quadrupole_coupling_size_MHz": 143, "highest_NQR_line_MHz": 43.0}, "Pd2": {"Vzz_1e21_V_per_m2": -7.45, "asymmetry": 0.79, "isotope": "105Pd", "quadrupole_coupling_size_MHz": 119, "highest_NQR_line_MHz": 32.5}}}, "structure": {"cell": {"a": 4.14, "c": 14.631}, "sites": [["Sc", "2a", 0, 0, 0], ["Mg", "4e", 0, 0, 0.2514], ["Pd", "2b", 0, 0, 0.5], ["Pd", "8g", 0, 0.5, 0.1305]], "relaxed_in": "r²SCAN", "starting_structure": "a calculated one from the Alexandria database"}, "ground_state": {"method": "r²SCAN", "program": "our DFT code", "energy_above_hull_meV_per_atom": 33, "magnetic_order": "none"}, "notes_on_the_results": {"notes": ["The gradient at Pd1 and Pd2 is what is left of large parts that cancel. In our repeats of gradients over 0.3 × 10²¹ V/m² that passed our other checks, our DFT code's and VASP's sizes differed by over a quarter at 3 of 36 sites of Pd and 12 of 55 of Pt.", "At Mg, Pd1 and Pd2, a coarser mesh of k-points may change the gradient by up to a quarter, or by 0.04 × 10²¹ V/m² where it is small."]}, "run_times": {"this_property": ["Our DFT code, r²SCAN single point with electric field gradients (8 atoms, 3,087 k-points): 14 s on 16 vCPUs (AMD EPYC).", "Our DFT code, r²SCAN single point with electric field gradients (8 atoms, 1,728 k-points): 29 s on 4 vCPUs (AMD EPYC).", "Together these used 5.7 vCPU-minutes."]}}